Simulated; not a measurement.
{"formula": "CdAl2SeS3", "space_group": "P1", "property": "lattice thermal conductivity", "of": {"temperature_K": 300}, "method": {"name": "the phonons' Boltzmann equation with three-phonon, four-phonon and isotope scattering, and wave-like tunnelling between branches, on forces from r²SCAN", "program": "The DFT code, phono3py 4.13 and FourPhonon 1.3, with our own scripts for the force constants", "known_error": "In our test of r²SCAN near 300 K on 44 crystals that are bonded in three dimensions, it lay typically 13% above single crystals' measured values and 50% above polycrystals', and one in ten was off by a factor of 2."}, "notes": ["Se and S are ordered here on sites with like surroundings, over which a real sample may mix them at random. The conductivity is the ordered model's. Scattering by disorder is left out, so the disordered alloy's may be several times lower, above all where it mixes unlike masses.", "The conductivity is a mean over directions, for the perfect lattice as it is at 0 K, whether or not that survives to this temperature.", "The force constants were fitted to the forces in 296 randomly displaced supercells, with Born charges found by perturbation theory with r²SCAN.", "The strongest bonds set the cubic forces' share, which says little of a loosely held atom.", "The carriers' medians are weighted by the heat that each mode carries, and that of the free path needn't be the product of the other two. These medians follow whichever modes still carry the heat, so more scattering can raise them.", "Branches are counted from the lowest at each wavevector.", "The phonons' mesh has 1,573 wavevectors, and a listed mode's share of the heat is that of all its equivalent wavevectors together. The modes nearest Γ also stand for the longer waves that the mesh misses, so their shares, and those of the lowest frequencies, depend on the mesh.", "Tunnelling between branches is in the conductivity, and is left out of the shares of the heat and of the medians.", "The grains' walls are taken to scatter every phonon. The values by axis within one grain include tunnelling.", "An element's sites are numbered in the order in which the structure lists them.", "Wavevectors q are in the reciprocal axes of the conventional cell.", "The remaining notes are on the crystal's structure and ground state.", "The gap in r²SCAN is typically 20 to 30% too narrow, by our tests."], "structure": {"cell": {"a": 5.623, "b": 5.688, "c": 6.467, "alpha": 115, "beta": 115.12, "gamma": 90.73}, "sites": [["Cd", "1a", 0, 0, 0], ["Al", "1a", 0.5072, 0.4924, 1.0004], ["Al", "1a", 0.7615, 0.2574, 0.5093], ["Se", "1a", 0.4109, 0.8642, 0.285], ["S", "1a", 0.1349, 0.1506, 0.7373], ["S", "1a", 0.6126, 0.5847, 0.7377], ["S", "1a", 0.8573, 0.3916, 0.2651]], "relaxed_in": "r²SCAN", "starting_structure": "a calculated one from the Open Quantum Materials Database"}, "values": {"conductivity_W_per_m_K": 6.4, "conductivity_by_axis_W_per_m_K": {"a": 6.2, "b": 6.0, "c": 6.8}, "principal_conductivities_W_per_m_K": [5.9, 6.3, 6.9], "isotopically_pure_conductivity_W_per_m_K": 6.5, "conductivity_in_100_nm_grains_W_per_m_K": 2.8, "conductivity_by_axis_within_one_100_nm_grain_W_per_m_K": {"a": 2.7, "b": 2.6, "c": 2.8}, "frequency_below_which_heat_is_carried_in_100_nm_grains_cm-1": {"50%": 47, "90%": 138}, "percent_of_heat_by_the_lowest_three_branches_in_100_nm_grains": 80, "lattice_thermal_diffusivity_mm2_per_s": 4.1, "isochoric_heat_capacity_MJ_per_m3_K": 1.54, "heat_carriers": {"median_free_path_nm": 150, "median_speed_km_per_s": 2.6, "median_lifetime_ps": 52, "percent_of_heat_capacity_that_carries_half_the_heat": 0.44}, "frequency_below_which_heat_is_carried_cm-1": {"50%": 32, "90%": 69}, "percent_of_heat_by_frequency_cm-1": {"0 to 20": 22, "20 to 40": 39, "40 to 60": 24, "60 to 80": 6, "80 to 100": 2, "100 to 120": 2, "120 to 140": 1, "over 140": 4}, "percent_of_heat_by_branch": {"1": 36, "2": 32, "3": 24, "4": 1, "5": 1, "6": 2, "7 to 21": 5}, "modes_that_carry_the_most_heat": [{"branch": 1, "at": "q = (1/13, 0, 0)", "equivalent_wavevectors": 2, "frequency_cm-1": 11, "speed_km_per_s": 3.1, "lifetime_ps": 360, "percent_of_heat": 3.0}, {"branch": 3, "at": "q = (1/13, 0, 0)", "equivalent_wavevectors": 2, "frequency_cm-1": 24, "speed_km_per_s": 4.5, "lifetime_ps": 150, "percent_of_heat": 2.6}, {"branch": 1, "at": "q = (0, 1/11, 0)", "equivalent_wavevectors": 2, "frequency_cm-1": 13, "speed_km_per_s": 3.2, "lifetime_ps": 240, "percent_of_heat": 2.4}, {"branch": 2, "at": "q = (0, 1/11, −1/11)", "equivalent_wavevectors": 2, "frequency_cm-1": 19, "speed_km_per_s": 3.2, "lifetime_ps": 220, "percent_of_heat": 2.2}, {"branch": 3, "at": "q = (1/13, 0, −1/11)", "equivalent_wavevectors": 2, "frequency_cm-1": 28, "speed_km_per_s": 4.7, "lifetime_ps": 98, "percent_of_heat": 1.9}, {"branch": 1, "at": "q = (0, 1/11, −1/11)", "equivalent_wavevectors": 2, "frequency_cm-1": 13, "speed_km_per_s": 2.8, "lifetime_ps": 250, "percent_of_heat": 1.9}, {"branch": 3, "at": "q = (0, 1/11, 0)", "equivalent_wavevectors": 2, "frequency_cm-1": 27, "speed_km_per_s": 4.4, "lifetime_ps": 100, "percent_of_heat": 1.9}, {"branch": 1, "at": "q = (1/13, 0, −1/11)", "equivalent_wavevectors": 2, "frequency_cm-1": 11, "speed_km_per_s": 2.5, "lifetime_ps": 330, "percent_of_heat": 1.9}], "heat_capacity_weighted_anharmonic_linewidth_percent_of_frequency": 1.3, "cubic_forces_at_classical_thermal_displacements_percent_of_harmonic": 18, "four_phonon_percent_of_heat_carrying_phonons_scattering": 8, "tunnelling_percent_of_conductivity": 1}, "ground_state": {"method": "r²SCAN", "program": "dft", "energy_above_hull_meV_per_atom": 3, "magnetic_order": "none"}, "notes_on_the_results": {"notes": ["The direction of the lowest principal value lies 26° from the normal to a and c.", "The conductivity would be 9% higher without four-phonon scattering, and 1% lower in the relaxation-time approximation.", "Our own correction for the longest sound waves, which phono3py's mesh samples poorly, gives 16% of the conductivity.", "By the fitted force constants, the lowest optical mode at Γ is 78 cm⁻¹, with 43% of its kinetic energy on Cd, 34% on Se and 17% on S (11% on S3); and the lowest mode of the waves that double the cell, at q = (0, 1/2, 1/2), is 44 cm⁻¹, with 51% of its kinetic energy on Cd, 23% on Se and 16% on S. A mode can be low because its atoms are heavy, so these shares needn't show which atom is held most loosely.", "A separate calculation of its harmonic spectrum, by frozen waves, found no imaginary mode at its own wavevectors."]}, "run_times": {"this_property": ["Drawing of randomly displaced supercells: 1 s on 4 vCPUs (Intel Xeon).", "r²SCAN single point, 258 runs: from 10 s (21 atoms, 12 k-points) to 60 s (35 atoms, 9 k-points) on 4 vCPUs (Intel Xeon), summing to 1.9 h.", "r²SCAN single point, 42 runs: from 7 s to 28 s (both of those: 35 atoms, 12 k-points) on 16 vCPUs (Intel Xeon), summing to 9.8 min.", "r²SCAN DFPT permittivity and Born charges with their ground state (7 atoms, 4×4×4 k-mesh, further k-points of its own for the field's response): 17 s on 16 vCPUs (AMD EPYC).", "phono3py and FourPhonon, phonon Boltzmann transport with three-phonon scattering and randomly sampled four-phonon processes, after a fit of force constants to given forces (7 atoms, 1,573 three-phonon q-points): 13 min on 16 vCPUs (AMD EPYC).", "Together these used 14 vCPU-hours."]}}